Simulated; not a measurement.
{"formula": "NaNi(SO4)F", "space_group": "C2/c", "property": "magnetic ordering temperature, exchange couplings and magnons", "method": {"name": "r²SCAN+U (U = 2.4 eV on Ni) fit to collinear orders' energies, with a classical Monte Carlo", "program": "The DFT code and UppASD 6.0.2", "known_error": "On oxides and fluorides with a U it was mostly too low, and came within a quarter of the measured ordering temperature for 7 of 9 in our first test but only 1 of 11 in a second, where it gave 0.1 to 2 times the measured one, and it was far too high for a ferromagnetic iodide."}, "notes": ["The couplings are from the energies of collinear orders, with the relaxed crystal held. 16 runs were made, in cells of up to 32 atoms. The k-meshes have 24 to 48 points.", "The magnons are from linear spin-wave theory without anisotropy.", "The Curie–Weiss temperature is much rougher than an ordering temperature, and can have the wrong sign where couplings compete.", "A coupling's neighbours are the number of such pairs that an atom of its first site has, on average.", "With the same couplings, quantum spins S would have mean-field and Curie–Weiss temperatures (S + 1)/S times as large as these classical ones.", "With a U the couplings and magnons may still be too strong. Classical spins order too low, which can hide that in the temperature.", "The remaining notes are on the crystal's structure and ground state.", "In our tests on oxides of divalent Mn or Ni, the gap in r²SCAN with a U was mostly too narrow, by up to 1.8 eV.", "r²SCAN+U can choose the wrong magnetic order, or give one to a crystal that really has none."], "structure": {"cell": {"a": 6.593, "b": 8.536, "c": 7.094, "beta": 114.74}, "sites": [["Na", "4e", 0, 0.3365, 0.25], ["Ni", "4a", 0, 0, 0], ["S", "4e", 0, 0.6824, 0.25], ["O", "8f", 0.1068, 0.2186, 0.6447], ["O", "8f", 0.1682, 0.4206, 0.906], ["F", "4e", 0, 0.0864, 0.25]], "relaxed_in": "r²SCAN+U (U = 2.4 eV on Ni)", "starting_structure": "a calculated one from the Materials Cloud three-dimensional crystals database, as copied in the data set Massive Atomic Diversity"}, "values": {"neel_temperature_K": 18, "mean_field_temperature_K": 40, "curie_weiss_temperature_K": -35, "model_keeps_the_order": true, "magnon_bandwidth_meV": 11, "fastest_magnon_speed_km_per_s": 5.1, "slowest_magnon_speed_km_per_s": 1.5, "mean_spins_with_what_they_induce_μB": {"Ni": 2.0}, "chief_couplings": [{"pair": "Ni–Ni", "distance_Å": 3.55, "neighbours": 2, "spins": "opposed", "J_meV": -4.36}, {"pair": "Ni–Ni", "distance_Å": 5.39, "neighbours": 2, "spins": "opposed", "J_meV": -0.56}, {"pair": "Ni–Ni", "distance_Å": 5.39, "neighbours": 2, "spins": "opposed", "J_meV": 0.01}, {"pair": "Ni–Ni", "distance_Å": 5.65, "neighbours": 4, "spins": "parallel", "J_meV": 0.13}, {"pair": "Ni–Ni", "distance_Å": 6.04, "neighbours": 2, "spins": "opposed", "J_meV": 0.07}, {"pair": "Ni–Ni", "distance_Å": 7.09, "neighbours": 2, "spins": "parallel", "J_meV": 0.03}]}, "ground_state": {"method": "r²SCAN+U", "program": "dft", "energy_above_hull_meV_per_atom": 0, "magnetic_order": "antiferromagnetic"}, "notes_on_the_results": {"notes": ["They are fitted to E = −Σ J e·e over pairs of unit vectors, so a positive J favours parallel spins. There are 7 couplings, out to 7.1 Å, which take in those of longer bonds. Of the couplings, 1 is too small to tell from none, and taken as none. The fit misses the energies by 0.00 meV per spin, where those energies span 9.7 meV per spin.", "All of one atom's couplings add up to: Ni +10.3 meV. In such a sum each counts as positive where it favours this order. In the model, parallel spins lie 9.7 meV per spin above this order, with the structure held.", "In the model this order is stable against every small turn, so no spiral, canting or other order lies lower."]}, "run_times": {"this_property": ["r²SCAN+U single point, 14 runs (32 atoms, spin-polarised): from 9 s (24 k-points) to 19 s (32 k-points) on 16 vCPUs (AMD EPYC), summing to 3.2 min.", "r²SCAN+U single point, 2 runs (16 atoms, 48 k-points, spin-polarised): 19 to 20 s each on 4 vCPUs (AMD EPYC).", "UppASD, classical Heisenberg Monte Carlo temperature scan with the model's ground state and spin waves (4 spins and 28 couplings per cell, supercells of some thousands of spins): 20 s on 16 vCPUs (AMD EPYC).", "Together these used 59 vCPU-minutes."]}}